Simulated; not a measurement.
{"formula": "SbSeF", "space_group": "P3m1", "property": "Bader charges", "method": {"name": "r²SCAN+rVV10, with Bader's analysis of the density", "program": "our DFT code", "known_error": "In our tests on over 100 crystals, our DFT code's and VASP's mean charges of an element differed by 0.01 e in the median, and by about 0.3 e at most, in perchlorates, where our DFT code's match a calculation with all the electrons."}, "notes": ["A Bader charge is not an oxidation state: in a salt it's usually smaller, and in an alloy it also counts how the atoms share the space.", "Our own script averages the atoms' charges, and gives any maximum of the density on a bond between two like atoms of a non-metal or metalloid to those atoms.", "The values leave out spin–orbit coupling.", "The remaining notes are on the crystal's structure and ground state.", "With spin–orbit coupling a gap in r²SCAN+rVV10 is usually too narrow, so it needn't be nearer the real one than the gap without."], "caution": "The crystal's structure or ground state is in some doubt; see the notes after the results.", "values": {"mean_charges_e": {"Sb": 1.45, "Se": -0.64, "F": -0.81}, "mean_basin_volumes_Å3": {"Sb": 20.4, "Se": 29.9, "F": 13.2}}, "structure": {"cell": {"a": 3.95, "c": 4.698}, "sites": [["Sb", "1a", 0, 0, 0], ["Se", "1b", "1/3", "2/3", 0.3323], ["F", "1c", "2/3", "1/3", 0.8361]], "relaxed_in": "r²SCAN+rVV10", "starting_structure": "a calculated one from the Alexandria database"}, "ground_state": {"method": "r²SCAN+rVV10", "program": "our DFT code", "energy_above_hull_meV_per_atom": 105, "magnetic_order": "none"}, "notes_on_the_results": {"notes": ["The remaining notes are on the crystal's structure and ground state.", "At its size, the gap in r²SCAN+rVV10 is typically 20 to 40% too narrow, by our tests, and can be under half the real one."]}, "run_times": {"this_property": ["Our DFT code, r²SCAN+rVV10 single point with Bader charges (3 atoms, 800 k-points): 11 s on 4 vCPUs (AMD EPYC)."]}}